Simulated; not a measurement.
{"property": "capture of carriers at a defect's level", "host": "monoclinic HfO₂", "formula": "HfO2", "space_group": "P2_1/c", "defect": "Al on a site of Hf next to La on a site of Hf", "symbol": "Al_Hf–La_Hf", "level": "(+1/0)", "series": ["Capture at the levels of Al_Hf–La_Hf in monoclinic HfO₂", "Capture at the (+1/0) level of Al_Hf in monoclinic HfO₂, alone and with a neighbouring defect", "Capture at the (+1/0) level of La_Hf in monoclinic HfO₂, alone and with a neighbouring defect"], "method": "Every value is calculated by DFT, and not measured, in our plane-wave PAW DFT code. Each is under its method's name: the screened hybrid HSE06; DD-r²SCAN, which is r²SCAN with a share of 1/ε∞ = 0.22 of unscreened exact exchange; the middle-range hybrid HISS; or plain r²SCAN, whose gap is too narrow. The cell has 144 sites, on r²SCAN's lattice, with one mean-value k-point and smooth cutoffs centred on 510 eV (HSE06 and HISS) and 540 eV (DD-r²SCAN and r²SCAN). Each charge's start came from a search of many sites, shapes and spins in r²SCAN and HSE06, on an earlier build. HSE06 relaxed those starts. To find two states that a downhill path joins, one charge's structure is then given the other charge and relaxed. Each method relaxed both states at those spins, and followed each along the line through the minima, with closed shells kept unpolarised. Lower electronic states were searched for at both minima's structures, and not at the other points. The points take a looser SCF tolerance than the default, which moved a test's energy by under 0.2 meV. Where the carrier leaves its orbital on the defect, the difference of the two curves is extended as a straight line. Levels have Kumagai and Oba's correction (Phys. Rev. B 89, 195205), and count from that method's own band edges. The ions beyond the cell are added, as a second vibration that a point charge displaces, to the relaxation energies, Huang–Rhys factors, light, barriers and cross-sections. Cross-sections follow Alkauskas, Yan and Van de Walle (Phys. Rev. B 90, 075202), on each method's anharmonic curves. All take HSE06's electron–phonon coupling with the bands within 26 meV of the edge, uncorrected for the cell's charge, and a point charge's Sommerfeld factor at HSE06's harmonic mean mass. That analysis is by our own code. There is no spin–orbit coupling, dispersion term, vibrational entropy or narrowing of the gap by vibrations.", "lab_check": {"result": "This kind missed most of the marks that were set before it was compared with measurements. Only its levels passed. The figures are HSE06's, mostly for Si, Ge and GaN, and no gate oxide or silicon nitride was checked.", "levels": "Passed in HSE06 and DD-r²SCAN, and missed in the other two. 55 of 57 were found, and missed by 0.13 eV on average (10% of the gap), and by up to 0.67. DD-r²SCAN's missed by 0.13, HISS's by 0.18 and r²SCAN's by 0.28. Differences within a host missed by 0.14 eV, which is 90% of their mean size, though those over 0.2 eV had the right sign in 93% of pairs. The only three in oxides (Ga₂O₃ and ZnO) were all about 0.4 eV too shallow (34 to 71% of their depth). HSE06's gaps of GaN and AlN are 8% too narrow, and the other hybrids' 5 to 16% too wide. Oxides' gaps may be further off.", "relaxation_energies": "Missed. 20 were too large by 0.17 eV on average (53% of the measured mean), as an offset and not a factor, and the other hybrids' were larger still. In GaN about 0.07 eV of that comes from how the measured ones are defined. Changes within a host were good to 28%, and those over 0.1 eV had the right sign in 96% of pairs. Ten phonon energies were 37% too low, largely as they leave out the ions beyond the cell.", "light": "Missed. All 16 energies were too low, by 0.45 eV on average (17%; DD-r²SCAN's missed by 12% and HISS's by 11%) and by up to 1.3 in ZnO, though changes over 0.2 eV within a host all had the right sign. Ten widths in GaN were within 11% on average, but their order was unreliable.", "cross_sections": "Missed badly. 30 of 44 got a value. The 16 that release under three times their relaxation energy were off by a median factor of 10, and by up to 10⁵. The other 14 were off by a median factor of about 6,000, and by up to 10¹⁰ or more, nearly all too low, as were all 7 at attractive centres.", "barriers": "Missed. The cross-sections' own had a value for only 11, which missed by 0.02 eV on average, or as much as their size. Of the 16 classical barriers on the curves, 8 were under 0.1 eV, and the rest were 0.12 to 2.3 eV. So a high barrier or a small cross-section here doesn't show that the real capture is slow."}, "known_error": "A random sample, of 69 levels of 25 defects, was repeated in HSE06 in a cell about twice as large, at one k-point. In gaps over 2 eV the levels moved by 0.3% of the gap on average, the relaxation energies by 1.5% of their mean and the barriers by 5% of theirs. In narrower gaps those were 1.3%, 7% and 27%, the last mostly in a few cases. Cross-sections typically moved under twofold, but at worst by over 10⁵ (in Ge). By the later, fuller set of those repeats, about one in nine distances between the minima, and one in seven Huang–Rhys factors, moved by 10% or more. Searching 26 crossings in all coordinates changed their barriers by about 20% of their mean, and lowered 5 by over 0.1 eV. In a small cell, VASP's HSE06 repeated 172 sums of the two relaxation energies to 0.3% of their mean in the wider gaps, and to 0.5% in the narrower. In one more it ended in another electronic state, and was 55% higher. A barrier that rests on an extended curve is rough. Searching 61 defects again, with three times the random moves, found a lower state at 7 of their 183 stable charges (4%).", "definitions": "Q is the mass-weighted distance along the straight line from the higher charge's minimum (x = 0) to the lower's (x = 1). A charge's relaxation energy is its energy at the other's structure above its own minimum. Its phonon energy is from the cell's curvature along Q about that minimum, and its Huang–Rhys factor counts the phonons in its relaxation. A barrier on the curves is the least classical energy at which the two states meet, with the carrier at its band's edge. Tunnelling or a crossing off the line can make a real activation energy far lower, and a repulsive centre's field adds to it. Marcus's is (released − λ)²/4λ, for the mean relaxation energy λ, where the two are within twofold. A capture is inverted if it releases more than the final charge's relaxation energy. Light's energies are vertical ones, between the level and that band's edge. They're given where they lie in the gap and both charges keep the carrier on the defect, and don't show that it glows. A width is at half height, for a Gaussian. It takes one vibration along the line for all those in the cell, and so is narrower than they would give wherever soft and stiff ones both take part. A cross-section is for direct capture by many phonons alone, into one final structure, and is the coefficient over √(3kT/m), with the density-of-states mass. It leaves out capture through excited or hydrogen-like states, other vibrations, Auger capture and light, so a real one can be far larger. The carrier is taken to be in its band, though many oxides trap holes by themselves. A host's atom between the sites, with an empty site beside it, has sometimes just swung aside by about 1 Å, with its bonds whole. A small v is a vacancy.", "notes_with_values_in_HSE06_unless_they_name_another_method": ["In this host HSE06 traps a hole with no defect, about 0.11 eV from its band's edge. So a defect binds one only by as much as its level is deeper than that.", "Some of these results are doubtful; see the notes after them."], "band_gap_eV": {"HSE06": 5.72, "DD-r²SCAN": 6.58, "HISS": 6.58, "r²SCAN": 4.59}, "level_above_valence_band_eV": {"HSE06": 0.36, "DD-r²SCAN": 0.85, "HISS": 0.87}, "distance_between_the_minima_u½Å": {"HSE06": 3.25, "DD-r²SCAN": 3.42, "HISS": 3.57}, "longest_move_of_an_atom_Å": {"HSE06": 0.14, "DD-r²SCAN": 0.15, "HISS": 0.16}, "part_of_each_relaxation_energy_from_ions_beyond_the_cell_eV": 0.28, "states": [{"charge": 1, "net_spin_μB": 1, "structure_in_HSE06": "One O lies between the sites, with 1 O at 1.45 Å, 1 Al at 1.90 Å, 2 Hf at 2.23 to 2.87 Å and 1 La at 2.83 Å. One Al lies 0.46 Å from a 7-fold site of Hf, with 5 O at 1.80 to 1.98 Å. One La lies 0.37 Å from a 7-fold site of Hf, with 8 O at 2.21 to 3.11 Å. A 3-fold site of O is empty, 1.11 Å from the O, 2.39 Å from the Al and 1.73 Å from the La.", "relaxation_is_a_rough_one_from_an_extended_curve_in": "HSE06, DD-r²SCAN and HISS", "relaxation_energy_eV": {"HSE06": 1.14, "DD-r²SCAN": 1.22, "HISS": 1.33}, "phonon_energy_meV": {"HSE06": 25, "DD-r²SCAN": 26, "HISS": 27}, "Huang_Rhys_factor": {"HSE06": 38.0, "DD-r²SCAN": 39.0, "HISS": 42.0}}, {"charge": 0, "net_spin_μB": 0, "structure_in_HSE06": "One O lies between the sites, with 1 O at 1.45 Å, 1 Al at 1.90 Å, 2 Hf at 2.24 to 2.87 Å and 1 La at 2.84 Å. One Al lies 0.47 Å from a 7-fold site of Hf, with 5 O at 1.80 to 1.98 Å. One La lies 0.36 Å from a 7-fold site of Hf, with 8 O at 2.21 to 3.17 Å. A 3-fold site of O is empty, 1.12 Å from the O, 2.40 Å from the Al and 1.73 Å from the La.", "relaxation_energy_eV": {"HSE06": 1.26, "DD-r²SCAN": 1.37, "HISS": 1.47}, "phonon_energy_meV": {"HSE06": 29, "DD-r²SCAN": 29, "HISS": 29}, "Huang_Rhys_factor": {"HSE06": 37.0, "DD-r²SCAN": 41.0, "HISS": 44.0}}], "electron_capture": {"reaction": "Al_Hf–La_Hf(+1) + e⁻ → Al_Hf–La_Hf(0)", "centre": "attractive", "energy_released_eV": {"HSE06": 5.36, "DD-r²SCAN": 5.73, "HISS": 5.7}, "barrier_on_the_curves_eV": {"HSE06": "over 2.5", "DD-r²SCAN": "over 2.5", "HISS": "over 2.5"}, "Marcus's_barrier_eV": {"HSE06": "over 2.5", "DD-r²SCAN": "over 2.5", "HISS": "over 2.5"}, "emitted_light_eV": {"HSE06": 4.1, "DD-r²SCAN": 4.37, "HISS": 4.24}, "its_width_at_0_K_eV": {"HSE06": 0.54, "DD-r²SCAN": 0.55, "HISS": 0.56}, "doubts_on_the_cross_section": "In HSE06 the capture releases over three times its relaxation energy, where one vibration gives far too little, and other routes usually take over. An attractive centre often captures much faster through its hydrogen-like states.", "direct_multiphonon_cross_section_at_300_K_cm²": {"HSE06": "under 1e-24", "DD-r²SCAN": "under 1e-24", "HISS": "under 1e-24"}, "in_HSE06": {"coupling_eV_per_u½Å": 0.015, "coupling_taken_at": "Al_Hf–La_Hf(+1)", "Sommerfeld_factor_at_300_K": 10.0}}, "hole_capture": {"reaction": "Al_Hf–La_Hf(0) + h⁺ → Al_Hf–La_Hf(+1)", "centre": "neutral", "energy_released_eV": {"HSE06": 0.36, "DD-r²SCAN": 0.85, "HISS": 0.87}, "barrier_rests_on_an_extended_curve_in": "HSE06, DD-r²SCAN and HISS", "barrier_on_the_curves_eV": {"DD-r²SCAN": 0.03, "HISS": 0.04}, "Marcus's_barrier_eV": {"HSE06": 0.15, "DD-r²SCAN": 0.04, "HISS": 0.05}, "absorbed_light_that_frees_the_carrier_eV": {"HSE06": 1.62, "DD-r²SCAN": 2.21, "HISS": 2.34}, "doubts_on_the_cross_section": "A value over 1.4e-14 cm² passes what s-wave scattering allows at 300 K, so it only shows that the capture is very fast.", "direct_multiphonon_cross_section_at_300_K_cm²": {"HSE06": 7.3e-16, "DD-r²SCAN": 5.1e-14, "HISS": 3.2e-14}, "its_range_among_the_hybrids_in_decades": 1.8, "in_HSE06": {"coupling_eV_per_u½Å": 0.063, "coupling_taken_at": "Al_Hf–La_Hf(+1)", "Sommerfeld_factor_at_300_K": 1.0, "coefficient_at_300_K_cm³_per_s": 4.8e-09, "cross_section_cm²": {"150 K": 9e-17, "450 K": 1.9e-15}, "its_activation_energy_near_300_K_eV": 0.07}}, "agreement_between_methods": {"the_level_lies": {"in the gap's lower half": "HSE06, DD-r²SCAN and HISS"}, "the_lower_barrier_on_the_curves_is": {"the hole's": "HSE06, DD-r²SCAN and HISS"}, "the_electron's_capture_is": {"inverted": "HSE06, DD-r²SCAN and HISS"}, "the_hole's_capture_is": {"not inverted": "HSE06, DD-r²SCAN and HISS"}, "range_of_λ_among_the_hybrids_as_percent_of_its_mean": 15}, "atoms_in_HSE06": {"orbital_that_takes_the_carrier": "By Löwdin's projections at x = 0.25 and one k-point, which can make like atoms differ, it has 66% on O13 (mostly p), and 20% on the half of the atoms that is furthest from the defect.", "bonds_and_near_distances_that_change_most_Å_from_+1_to_0": ["Hf3–O13 2.205 → 2.063", "O14–Hf3 2.147 → 2.286", "Hf2–O13 2.285 → 2.158", "O13–Hf4 2.132 → 2.019", "Hf4–O15 2.158 → 2.241", "Hf4–O17 2.085 → 2.165"], "columns": "atom | place at x = 0, in Å from the defect's middle | move to x = 1, in Å | moments at x = 0 and 1, in μB | Bader charges likewise", "nearest_atoms": ["O1 | -0.84 -0.04 -0.50 | -0.01 0.00 0.01 | 0.00 0.00 | -0.81 -0.82", "Al1 | -0.94 -1.54 0.66 | -0.01 -0.01 0.00 | 0.00 0.00 | 2.59 2.58", "La1 | 1.62 1.22 0.12 | -0.01 0.02 -0.02 | 0.00 0.00 | 2.21 2.20", "O2 | -2.09 0.02 -1.25 | 0.00 0.00 0.00 | 0.00 0.00 | -0.76 -0.76", "O3 | 0.74 -2.19 0.67 | -0.02 -0.02 0.01 | 0.00 0.00 | -1.49 -1.49", "O4 | -2.01 -2.67 1.64 | -0.01 -0.01 0.00 | 0.00 0.00 | -1.51 -1.51", "O5 | -0.18 -0.42 2.06 | -0.03 -0.03 0.01 | 0.00 0.00 | -1.47 -1.47", "O6 | -1.67 -2.52 -0.90 | -0.01 0.00 0.00 | 0.00 0.00 | -1.48 -1.48", "O7 | 0.67 3.12 0.74 | 0.01 0.01 0.00 | 0.00 0.00 | -1.34 -1.35", "Hf1 | -0.61 1.10 -2.41 | 0.00 -0.01 0.00 | 0.00 0.00 | 2.73 2.72", "O8 | 2.77 -0.19 1.58 | -0.10 0.01 -0.05 | 0.04 0.00 | -1.37 -1.39", "O9 | 1.05 2.08 -2.00 | 0.00 0.00 -0.03 | 0.00 0.00 | -1.35 -1.35", "O10 | -2.65 -0.03 1.45 | -0.02 0.00 0.00 | 0.00 0.00 | -1.42 -1.42", "O11 | 3.04 -0.24 -1.22 | 0.00 0.01 -0.01 | 0.00 0.00 | -1.40 -1.40", "Hf2 | 4.16 -1.23 0.37 | 0.01 0.05 0.06 | 0.00 0.00 | 2.77 2.77", "Hf3 | 3.61 1.10 3.10 | 0.08 -0.10 -0.05 | 0.00 0.00 | 2.77 2.77", "O12 | 5.29 0.34 -0.25 | 0.00 0.01 -0.04 | 0.04 0.00 | -1.34 -1.36", "O13 | 5.03 -0.40 2.31 | -0.08 -0.07 0.00 | 0.75 0.00 | -0.85 -1.36", "O14 | 2.57 2.56 4.28 | 0.00 0.01 -0.01 | 0.00 0.00 | -1.40 -1.41", "O15 | 7.73 -2.65 4.24 | -0.02 0.02 0.01 | 0.00 0.00 | -1.41 -1.41", "Hf4 | 6.72 -1.65 2.62 | -0.12 0.07 -0.01 | 0.01 0.00 | 2.75 2.77", "O16 | 5.37 -2.99 3.33 | 0.03 -0.09 -0.01 | 0.04 0.00 | -1.34 -1.36", "O17 | 8.19 -2.74 1.62 | -0.03 0.02 0.00 | 0.00 0.00 | -1.40 -1.41"]}, "curves_in_HSE06": {"columns": "x | Q in u½Å | the cell's energy in eV above its own minimum, of Al_Hf–La_Hf(+1) | of Al_Hf–La_Hf(0). Brackets mark a point that the curve leaves out, as one charge's electrons are changing their state there or before it, and a dash one that wasn't obtained.", "points": ["-1.72 | -5.59 | 2.606 | 6.697", "-1.27 | -4.14 | 1.405 | 4.750", "-0.85 | -2.74 | 0.607 | 3.184", "-0.43 | -1.41 | 0.157 | 1.962", "0.00 | 0.00 | 0.000 | 0.976", "0.25 | 0.81 | 0.047 | 0.557", "0.50 | 1.62 | (0.176) | 0.251", "0.75 | 2.44 | (0.329) | 0.064", "1.00 | 3.25 | (0.390) | 0.000", "1.37 | 4.46 | (0.538) | 0.147", "1.75 | 5.67 | (0.978) | 0.611", "2.12 | 6.88 | (1.750) | 1.412", "2.50 | 8.12 | (2.919) | 2.614"]}, "host_crystal": {"primitive_cell_Å": ["5.1136 0.0000 -0.0068", "0.0000 5.1816 0.0000", "-0.8647 0.0000 5.2237"], "supercell_matrix": [[-1, 2, -1], [1, 2, 1], [2, -1, -1]], "nearest_image_Å": 12.4, "means_over_directions_in_r²SCAN": {"optical_permittivity": 4.55, "static_permittivity": 17.6, "mean_longitudinal_optical_phonon_meV": 83}, "masses_of_one_band_and_valley_in_HSE06": {"electron": {"density_of_states": 1.6, "harmonic_mean": 1.3}, "hole": {"density_of_states": 3.1, "harmonic_mean": 2.7}}}, "notes_on_the_results": {"notes_with_values_in_HSE06_unless_they_name_another_method": ["When the search's Al_Hf–La_Hf(+1), which is 0.06 eV above the lowest, was given an electron, it relaxed to a state 0.46 eV above the lowest Al_Hf–La_Hf(0).", "In r²SCAN a carrier spread over the cell on relaxing, so there are no values.", "With no defect, this host traps two holes in HSE06 as an O–O bond, and this level is little deeper than that, if at all. "]}, "run_times": ["HSE06 relaxation and search for lower electronic states in our DFT code, 4 runs (144 atoms): 33 to 55 s each on one H100.", "HSE06 in our DFT code: both charges' relaxations, the points of both curves, and the searches for lower electronic states (144 atoms): 255 s on one H100.", "HSE06 relaxation of the perfect supercell, and band edges in the primitive cell, in our DFT code (144 atoms): 19 s on one H200.", "HSE06 electron–phonon couplings with the band edges in our DFT code (144 atoms): 127 s on one H100.", "DD-r²SCAN in our DFT code: both charges' relaxations, the points of both curves, and the searches for lower electronic states (144 atoms): 353 s on one H100.", "DD-r²SCAN relaxation of the perfect supercell, and band edges in the primitive cell, in our DFT code (144 atoms): 17 s on one H200.", "HISS in our DFT code: both charges' relaxations, the points of both curves, and the searches for lower electronic states (144 atoms): 319 s on one H100.", "HISS relaxation of the perfect supercell, and band edges in the primitive cell, in our DFT code (144 atoms): 49 s on one H200.", "r²SCAN in our DFT code: both charges' relaxations, the points of both curves, and the searches for lower electronic states (144 atoms): 942 s on 32 vCPUs (Intel Xeon 6975P-C).", "r²SCAN relaxation of the perfect supercell, and band edges in the primitive cell, in our DFT code (144 atoms): 20 s on 32 vCPUs (AMD EPYC)."]}